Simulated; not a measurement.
{"formula": "TlAuCl3", "space_group": "C2/m", "property": "orbital make-up of the electronic states", "method": {"name": "r²SCAN+rVV10, with Löwdin's projections of the states", "program": "our DFT code", "known_error": "In our tests on 61 crystals, our DFT code and VASP agreed within 0.05 eV on a centre and 1 point on a share nine times in ten, but another choice of orbitals often changes a share by 10 to 60% of itself, and typically moves a centre by 0.1 eV, or by 0.3 for an early metal's d and 0.7 for a metal's p."}, "notes": ["Our DFT code projects the states on free atoms' orbitals, made orthogonal by Löwdin's method, and our own script averages over energy, so counts and shares are approximate.", "A shell's centre is the mean energy of the middle 80% of its filled states, over all its element's atoms, and its marks are the means around their 10% and 90% points. Its count includes its share of the bonds, so a formally empty shell has one too.", "Energies are from the valence-band top, and states are counted down to −12 eV, or −17 for Tl 6s, Tl 6p and Cl 3p. A shell may have gaps between its marks, so its centre is a mean and needn't be a level. Weight in a distant band can pull a mark far out, and the centre too.", "The shares of the highest filled and the lowest empty state are means over any states that are degenerate with them. Those within 0.3 eV can differ, since a flatter band nearby can outweigh that state.", "The rest of the states lies in shells that aren't named, such as most elements' outer s, or in no orbital, as between the atoms. Most metals' empty p shells aren't projected on, so their neighbours' counts and shares take in part of that weight.", "These states are calculated without spin–orbit coupling, which would split Au 5d and Tl 6p."], "caution": "The crystal's structure or ground state is in some doubt; see the notes after the results.", "structure": {"cell": {"a": 11.693, "b": 6.636, "c": 7.014, "beta": 92.12}, "sites": [["Tl", "4i", 0.3484, 0, 0.2749], ["Au", "2a", 0, 0, 0], ["Au", "2c", 0, 0, 0.5], ["Cl", "4i", 0.1831, 0, 0.6248], ["Cl", "8j", 0.1196, 0.2455, 0.1259]], "relaxed_in": "r²SCAN+rVV10", "starting_structure": "a calculated one from the Alexandria database"}, "values": {"filled_shells": {"Tl 6s": {"electrons_per_atom": 2.0, "centre_eV": -3.44, "lower_mark_eV": -5.1, "upper_mark_eV": -1.1}, "Tl 6p": {"electrons_per_atom": 0.7, "centre_eV": null, "lower_mark_eV": null, "upper_mark_eV": -1.1}, "Au 5d": {"electrons_per_atom": 9.3, "centre_eV": -3.06, "lower_mark_eV": -5.9, "upper_mark_eV": -0.7}, "Cl 3p": {"electrons_per_atom": 5.4, "centre_eV": -2.63, "lower_mark_eV": -5.3, "upper_mark_eV": -0.9}}, "shares_within_0.3_eV_of_the_valence_band_top_percent": {"Cl 3p": 42, "Au 5d": 37, "Tl 6s": 7, "Tl 6p": 1, "the rest": 13}, "shares_within_0.3_eV_of_the_conduction_band_bottom_percent": {"Cl 3p": 61, "Au 5d": 31, "Tl 6p": 1, "the rest": 6}, "shares_of_the_highest_filled_state_percent": {"Cl 3p": 44, "Au 5d": 35, "Tl 6s": 10, "the rest": 11}, "shares_of_the_lowest_empty_state_percent": {"Cl 3p": 57, "Au 5d": 32, "Tl 6p": 2, "the rest": 8}}, "ground_state": {"method": "r²SCAN+rVV10", "program": "our DFT code", "energy_above_hull_meV_per_atom": 25, "magnetic_order": "none"}, "notes_on_the_results": {"notes": ["Part of Tl 6p lies far down, among the s bands, which pull its lower mark down to −15.3 eV, and can pull its centre too, which comes out at −5.05 eV, so neither is given as a value.", "The remaining notes are on the crystal's structure and ground state.", "The crystal's relaxation began in space group P-1 with 10 atoms in the primitive cell, and ended within 0.03 Å of the higher symmetry of space group C2/m.", "Another structure of this formula, one built by analogy with a form of KAuCl₃, in space group P2_1/c, lies 18 meV per atom below the crystal.", "In our tests on compounds of Rh, Ir, Pd, Pt or Au with oxygen or a halogen, so narrow a gap in r²SCAN+rVV10 was typically 45 to 65% narrower than HSE06's, which may itself be too wide."]}, "run_times": {"this_property": ["Our DFT code, r²SCAN+rVV10 single point with density of states (10 atoms, 100 k-points, 800-point k-mesh for the density of states): 63 s on 16 vCPUs (Intel Xeon)."]}}